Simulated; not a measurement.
{"material": "amorphous SiO₂/largely crystalline HfO₂ with an oxide layer of 75% W and 25% Na", "family": "dipole layers between amorphous silica and largely crystalline hafnia", "design": {"dopant": "W", "codopant": "Na", "share": 25}, "added_cations_1e14_per_cm2": {"Na": 1.81, "W": 5.44}, "method": "Learned potentials made this structure. NEP89 quenched the two films, and PET-MAD relaxed them, and then, with every mass set to 25 u, melted the middle of the stack at 5000 K, held it at 3200 K for 4.5 ps, cooled it to 1400 K in 9 ps and then to 100 K, and relaxed it. r²SCAN at 500 eV (PAW, Γ point, dipole correction) then relaxed it for up to 12 steps, towards 0.12 eV/Å. Atoms tagged 0 stayed where the potentials put them, and those tagged 2 moved as one body. The undoped stacks' and crystalline oxides' values were calculated beforehand in the DFT code, with the same PAW files. A threshold shift is the vacuum step of a blank, which is the same stack with a layer of HfO₂, less this stack's.", "check_against_measurements": "This method missed its check: for six elements, differences between mean shifts were 0.32 V off, where 0.25 was allowed and predicting no change gives 0.44. That supports a large change's direction, and not its size. The other quantities are unchecked. No measured shift was compared for Na. No measured shift was compared for W.", "limits": "There is no silicon channel, gate metal or fixed charge, and the layer was put at the interface by hand. The potentials have no explicit long-range electrostatics. PET-MAD's energies favour large dipoles more than r²SCAN's do, so it probably exaggerates differences between layers. The slab's free faces can set its gap. The melt's height is fixed by an assumed volume for each oxide, which the added thickness mostly repeats.", "note": "This is one small glass. Its step scatters from glass to glass by 0.6 to 1.2 V, depending on the layer, so only the mean of many is a prediction. A state's shares are as the DFT code divides it among the atoms, and another division would give other shares.", "zero_of_the_shifts": "The blank only adds HfO₂ to HfO₂, which should shift nothing, yet its vacuum step lies 0.26 ± 0.05 V from that of the stack with no layer, for an unknown cause. So the zero of these shifts is unsure by about that much, and those from the blank were mostly more negative than the measured ones.", "threshold_shift_of_all_cells_V": {"mean": -0.614, "standard_error": 0.08, "cells": 126, "mean_from_the_stack_with_no_layer": -0.355}, "r2SCAN": {"vacuum_step_hafnia_less_silica_eV": -1.434, "slab_gap_eV": 2.005, "highest_filled_state_shares": {"O": 0.93, "Si": 0.06, "Hf": 0.0, "Na": 0.01, "W": 0.0}, "lowest_empty_state_shares": {"O": 0.4, "Si": 0.0, "Hf": 0.02, "Na": 0.0, "W": 0.57}, "threshold_shift_V": -0.951, "largest_force_left_eV_per_angstrom": 0.115, "dopants": {"Na": {"effective_coordination_number": 3.2, "oxygen_bond_angstrom": 2.327, "share_of_its_oxygens_on_Si": 0.38, "share_of_its_oxygens_on_Hf": 0.5}, "W": {"effective_coordination_number": 4.41, "oxygen_bond_angstrom": 1.817, "share_of_its_oxygens_on_Si": 0.08, "share_of_its_oxygens_on_Hf": 0.6}}, "Si_O_Si_bridges": 46, "oxygens_on_one_Si": 4, "O_O_bonds": 0}, "structure_from_the_learned_potentials": {"cell_angstrom": [10.5, 10.5, 30.0], "elements": "O Si Si Si O O O Si O O O Si Si O Si O Si Si Si O Si O O Si O O O Si Si O O O O O Si O O Si O O Si O O O O Si O O Si O O O O Si O Si O O O Si Si O O Si O O O O O O O O Hf O O Hf O O O O Hf O O Hf Hf O Hf O O O Hf O Hf O O O O O Hf O Hf O O O Hf O O Hf O O Hf Hf O O Hf O O O O Hf Hf O O O O Hf O Hf O O Hf O O O Hf O O O Hf O Hf O O Hf Na O O W Na O O O W O O O O O O W O O O O O W W O O W O", "tags": "111000111110010001101110010110011100010110000011001010110000011100100001212122111212211222111112212121112212111121222211221111222212112222221121111111111111111111111111111", "positions_angstrom": [[6.154, 4.245, 11.153], [4.56, 4.138, 11.334], [6.713, 6.959, 9.059], [1.159, 3.825, 5.92], [6.919, 7.622, 5.936], [6.469, 1.469, 6.158], [10.438, 4.15, 9.854], [10.192, 4.188, 11.5], [9.504, 0.118, 12.506], [7.62, 1.157, 11.136], [5.284, 9.674, 10.618], [8.874, 3.632, 6.246], [10.361, 4.846, 8.421], [4.918, 0.402, 12.895], [3.841, 4.795, 5.724], [1.033, 4.197, 7.507], [7.846, 0.888, 6.835], [7.167, 1.577, 9.625], [4.491, 0.252, 9.692], [4.77, 3.497, 5.325], [7.564, 4.43, 10.388], [9.781, 0.997, 9.886], [3.099, 9.261, 11.985], [8.081, 8.376, 6.82], [1.217, 0.791, 8.157], [8.629, 4.73, 11.545], [1.856, 8.238, 7.338], [4.704, 9.496, 12.121], [0.403, 0.011, 9.315], [8.982, 2.022, 6.539], [10.392, 9.069, 8.79], [3.951, 3.931, 9.84], [6.065, 7.14, 10.555], [6.486, 6.038, 13.193], [2.26, 1.358, 7.054], [3.602, 4.779, 7.323], [3.718, 9.927, 8.548], [9.236, 1.282, 11.386], [2.317, 4.683, 5.132], [7.737, 3.081, 9.51], [3.882, 1.632, 13.275], [7.567, 8.204, 8.379], [1.594, 2.268, 5.906], [10.159, 4.002, 5.294], [4.715, 6.122, 5.403], [6.066, 3.047, 6.208], [4.242, 5.686, 11.896], [5.564, 1.42, 9.44], [0.318, 7.854, 7.813], [0.245, 6.421, 8.587], [1.117, 10.156, 10.73], [8.157, 9.908, 6.279], [2.354, 1.137, 12.855], [4.162, 3.597, 8.266], [9.94, 2.596, 11.937], [5.536, 6.716, 12.023], [7.372, 3.883, 5.684], [3.384, 2.216, 7.867], [7.768, 0.681, 8.42], [3.17, 9.232, 7.171], [5.41, 7.195, 6.412], [4.199, 3.02, 12.45], [7.617, 5.665, 9.342], [2.364, 0.15, 11.567], [5.585, 6.609, 7.927], [2.811, 0.039, 6.278], [3.32, 0.973, 10.538], [9.612, 7.793, 6.693], [8.996, 4.578, 7.568], [4.389, 8.449, 6.48], [5.712, 3.369, 7.78], [2.386, 8.891, 17.057], [4.173, 0.026, 24.439], [4.058, 1.277, 17.963], [5.646, 0.027, 23.055], [5.808, 8.905, 19.521], [2.881, 8.784, 24.812], [8.166, 7.025, 22.86], [9.151, 6.5, 18.465], [7.087, 1.83, 21.106], [8.183, 2.987, 17.498], [8.169, 3.526, 22.861], [9.64, 3.239, 18.972], [4.173, 3.527, 24.442], [6.758, 5.279, 23.346], [1.839, 8.762, 21.213], [8.366, 6.995, 20.688], [5.641, 7.028, 23.052], [0.074, 1.776, 24.863], [0.074, 8.778, 24.865], [5.684, 1.608, 19.186], [2.177, 6.608, 18.668], [8.438, 3.649, 20.757], [1.839, 8.468, 14.261], [3.978, 8.077, 19.592], [2.92, 0.028, 22.854], [5.321, 8.775, 24.868], [7.212, 3.852, 19.031], [9.425, 3.526, 24.443], [1.224, 0.166, 19.176], [1.507, 5.281, 23.34], [9.735, 1.38, 20.513], [6.914, 8.798, 21.283], [8.096, 6.816, 15.809], [1.511, 1.778, 23.339], [0.389, 7.03, 23.05], [4.123, 5.561, 20.804], [6.761, 1.777, 23.348], [2.087, 1.855, 21.126], [8.649, 7.981, 13.279], [8.341, 10.41, 20.804], [5.65, 5.188, 19.586], [5.645, 3.528, 23.055], [1.656, 5.231, 21.251], [1.51, 8.779, 23.338], [0.394, 0.028, 23.049], [0.072, 5.278, 24.865], [5.319, 5.278, 24.868], [5.391, 8.933, 17.57], [2.979, 3.728, 20.767], [9.423, 7.027, 24.442], [8.171, 0.021, 22.862], [6.94, 5.137, 21.24], [6.569, 1.923, 17.38], [0.138, 7.504, 16.288], [2.682, 10.495, 20.644], [2.918, 3.529, 22.858], [9.428, 0.024, 24.441], [8.132, 5.279, 24.816], [8.134, 1.779, 24.817], [3.911, 7.606, 17.477], [2.878, 5.283, 24.811], [1.159, 2.254, 17.557], [4.626, 0.084, 20.225], [6.759, 8.777, 23.345], [2.914, 7.036, 22.856], [0.393, 3.529, 23.05], [2.882, 1.78, 24.811], [4.17, 7.029, 24.44], [5.322, 1.777, 24.868], [2.588, 6.928, 20.62], [8.851, 4.459, 16.347], [8.132, 8.776, 24.818], [2.905, 1.785, 16.524], [2.083, 6.474, 12.963], [2.803, 6.406, 16.157], [0.653, 5.049, 17.043], [6.548, 6.17, 15.047], [5.846, 0.173, 16.062], [6.687, 6.995, 19.411], [7.212, 10.111, 14.378], [6.297, 4.602, 15.677], [8.777, 9.589, 13.857], [5.221, 8.124, 12.776], [9.428, 5.334, 20.859], [1.635, 0.396, 15.63], [9.337, 8.714, 20.464], [7.091, 10.491, 19.226], [9.864, 9.674, 15.329], [9.617, 6.112, 16.853], [2.406, 3.994, 18.903], [0.747, 4.934, 12.346], [9.244, 1.071, 17.624], [4.468, 5.634, 17.979], [3.068, 3.758, 16.311], [0.05, 1.512, 18.748], [2.474, 5.09, 17.387], [4.027, 1.709, 14.866], [5.251, 7.156, 15.669], [1.208, 9.139, 15.701], [4.814, 3.239, 19.995]]}, "structure_after_r2SCAN": {"cell_angstrom": [10.5, 10.5, 30.0], "elements": "O Si Si Si O O O Si O O O Si Si O Si O Si Si Si O Si O O Si O O O Si Si O O O O O Si O O Si O O Si O O O O Si O O Si O O O O Si O Si O O O Si Si O O Si O O O O O O O O Hf O O Hf O O O O Hf O O Hf Hf O Hf O O O Hf O Hf O O O O O Hf O Hf O O O Hf O O Hf O O Hf Hf O O Hf O O O O Hf Hf O O O O Hf O Hf O O Hf O O O Hf O O O Hf O Hf O O Hf Na O O W Na O O O W O O O O O O W O O O O O W W O O W O", "tags": "111000111110010001101110010110011100010110000011001010110000011100100001212122111212211222111112212121112212111121222211221111222212112222221121111111111111111111111111111", "positions_angstrom": [[6.147, 4.289, 11.15], [4.553, 4.206, 11.319], [6.715, 6.964, 9.056], [1.159, 3.825, 5.92], [6.919, 7.622, 5.936], [6.469, 1.469, 6.158], [10.421, 4.134, 9.845], [10.188, 4.172, 11.49], [9.483, 0.105, 12.509], [7.609, 1.148, 11.126], [5.271, 9.712, 10.631], [8.874, 3.632, 6.246], [10.361, 4.846, 8.421], [4.906, 0.475, 12.902], [3.841, 4.795, 5.724], [1.033, 4.197, 7.507], [7.846, 0.888, 6.835], [7.162, 1.584, 9.618], [4.484, 0.271, 9.68], [4.77, 3.497, 5.325], [7.564, 4.443, 10.394], [9.777, 0.987, 9.891], [3.095, 9.329, 12.02], [8.081, 8.376, 6.82], [1.217, 0.791, 8.157], [8.631, 4.723, 11.552], [1.856, 8.238, 7.338], [4.7, 9.562, 12.139], [0.403, 0.011, 9.312], [8.982, 2.022, 6.539], [10.392, 9.069, 8.79], [3.95, 3.961, 9.831], [6.079, 7.18, 10.553], [6.468, 6.104, 13.204], [2.26, 1.358, 7.054], [3.602, 4.779, 7.323], [3.718, 9.927, 8.548], [9.222, 1.269, 11.384], [2.317, 4.683, 5.132], [7.728, 3.09, 9.522], [3.869, 1.715, 13.262], [7.567, 8.204, 8.379], [1.594, 2.268, 5.906], [10.159, 4.002, 5.294], [4.715, 6.122, 5.403], [6.066, 3.047, 6.208], [4.236, 5.755, 11.868], [5.562, 1.431, 9.422], [0.318, 7.854, 7.813], [0.245, 6.421, 8.587], [1.129, 10.172, 10.726], [8.157, 9.908, 6.279], [2.346, 1.21, 12.834], [4.162, 3.597, 8.266], [9.922, 2.584, 11.936], [5.536, 6.774, 12.021], [7.372, 3.883, 5.684], [3.384, 2.216, 7.867], [7.768, 0.681, 8.42], [3.17, 9.232, 7.171], [5.41, 7.195, 6.412], [4.184, 3.09, 12.427], [7.626, 5.679, 9.351], [2.361, 0.207, 11.561], [5.585, 6.609, 7.927], [2.811, 0.039, 6.278], [3.316, 1.005, 10.516], [9.612, 7.793, 6.693], [8.996, 4.578, 7.568], [4.389, 8.449, 6.48], [5.712, 3.369, 7.78], [2.353, 8.915, 17.126], [4.184, 0.043, 24.541], [4.193, 1.342, 17.872], [5.656, 0.044, 23.156], [5.801, 8.941, 19.59], [2.891, 8.801, 24.913], [8.176, 7.043, 22.962], [9.086, 6.611, 18.55], [7.114, 1.861, 21.204], [8.309, 2.998, 17.613], [8.179, 3.544, 22.963], [9.712, 3.229, 19.13], [4.184, 3.544, 24.544], [6.768, 5.297, 23.447], [1.853, 8.778, 21.337], [8.337, 7.021, 20.784], [5.651, 7.045, 23.154], [0.085, 1.793, 24.964], [0.084, 8.795, 24.966], [5.74, 1.658, 19.207], [2.16, 6.668, 18.773], [8.443, 3.676, 20.864], [1.838, 8.483, 14.332], [3.951, 8.166, 19.71], [2.93, 0.045, 22.955], [5.332, 8.793, 24.969], [7.244, 3.837, 19.118], [9.436, 3.544, 24.544], [1.283, 0.118, 19.304], [1.517, 5.298, 23.442], [9.772, 1.319, 20.648], [6.89, 8.822, 21.377], [8.008, 6.897, 15.9], [1.521, 1.796, 23.44], [0.4, 7.047, 23.151], [4.14, 5.588, 20.868], [6.771, 1.794, 23.449], [2.104, 1.873, 21.189], [8.669, 7.977, 13.375], [8.332, 10.424, 20.906], [5.658, 5.196, 19.648], [5.656, 3.545, 23.157], [1.681, 5.25, 21.356], [1.52, 8.796, 23.439], [0.405, 0.046, 23.15], [0.082, 5.295, 24.966], [5.329, 5.295, 24.97], [5.389, 8.944, 17.653], [3.01, 3.756, 20.86], [9.434, 7.045, 24.543], [8.182, 0.038, 22.963], [6.928, 5.149, 21.328], [6.724, 1.936, 17.431], [0.068, 7.598, 16.359], [2.723, 10.494, 20.767], [2.928, 3.546, 22.959], [9.438, 0.042, 24.543], [8.142, 5.297, 24.917], [8.145, 1.796, 24.918], [3.882, 7.643, 17.573], [2.888, 5.3, 24.913], [1.258, 2.218, 17.714], [4.628, 0.174, 20.241], [6.769, 8.794, 23.447], [2.924, 7.054, 22.957], [0.403, 3.547, 23.151], [2.892, 1.797, 24.912], [4.181, 7.046, 24.542], [5.332, 1.794, 24.969], [2.59, 6.956, 20.719], [8.771, 4.543, 16.476], [8.142, 8.794, 24.92], [2.935, 1.855, 16.53], [2.04, 6.512, 12.945], [2.754, 6.453, 16.27], [0.571, 5.134, 17.167], [6.477, 6.286, 15.065], [5.863, 0.214, 16.148], [6.654, 7.018, 19.508], [7.203, 10.12, 14.409], [6.191, 4.729, 15.684], [8.771, 9.608, 13.892], [5.234, 8.189, 12.773], [9.412, 5.37, 20.943], [1.695, 0.428, 15.656], [9.324, 8.724, 20.586], [7.097, 10.515, 19.312], [9.88, 9.778, 15.333], [9.537, 6.216, 16.937], [2.394, 4.065, 19.013], [0.766, 4.912, 12.315], [9.369, 1.042, 17.765], [4.446, 5.687, 18.065], [2.951, 3.831, 16.363], [0.14, 1.498, 18.916], [2.394, 5.144, 17.488], [4.018, 1.84, 14.845], [5.171, 7.274, 15.668], [1.21, 9.187, 15.756], [4.815, 3.26, 20.031]]}, "run_times": ["melt and quench of 2 cells with the learned potential PET-MAD, 64 runs (171 atoms): 2,325 to 6,696 s each on 4 vCPUs (AMD EPYC, Intel Xeon).", "r²SCAN relaxation, 127 runs (171 atoms): 141 to 1,203 s each on 16 vCPUs (AMD EPYC, Intel Xeon).", "HSE06 single point, 4 runs (171 atoms): 728 to 1,085 s each on 16 vCPUs (AMD EPYC, Intel Xeon)."]}